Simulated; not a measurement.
{"formula": "ZrSb", "space_group": "Cmcm", "property": "orbital make-up of the electronic states", "method": {"name": "r²SCAN, with Löwdin's projections of the states", "program": "our DFT code", "known_error": "In our tests on 61 crystals, our DFT code and VASP agreed within 0.05 eV on a centre and 1 point on a share nine times in ten, but another choice of orbitals often changes a share by 10 to 60% of itself, and typically moves a centre by 0.1 eV, or by 0.3 for an early metal's d and 0.7 for a metal's p."}, "notes": ["Our DFT code projects the states on free atoms' orbitals, made orthogonal by Löwdin's method, and our own script averages over energy, so counts and shares are approximate.", "A shell's centre is the mean energy of the middle 80% of its filled states, over all its element's atoms, and its marks are the means around their 10% and 90% points. Its count includes its share of the bonds, so a formally empty shell has one too.", "Energies are from the Fermi level, and states are counted down to −17 eV. A shell may have gaps between its marks, so its centre is a mean and needn't be a level. Weight in a distant band can pull a mark far out, and the centre too.", "Densities of states are of both spins, and are converged to about 5%, except beside narrow peaks and in dips. Those at the Fermi level are averaged over about 0.1 eV, so beside a steep edge they take in its tail.", "The rest of the states lies in shells that aren't named, such as most elements' outer s, or in no orbital, as between the atoms. Most metals' empty p shells aren't projected on, so their neighbours' counts and shares take in part of that weight.", "These states are calculated without spin–orbit coupling, which would split Sb 5p."], "caution": "The crystal's structure or ground state is in some doubt; see the notes after the results.", "structure": {"cell": {"a": 3.857, "b": 10.485, "c": 14.111}, "sites": [["Zr", "4c", 0, 0.1233, 0.25], ["Zr", "8f", 0, 0.4285, 0.1077], ["Sb", "4c", 0, 0.8337, 0.25], ["Sb", "8f", 0, 0.1414, 0.0487]], "relaxed_in": "r²SCAN", "starting_structure": "a calculated one from the Materials Project"}, "values": {"filled_shells": {"Zr 4d": {"electrons_per_atom": 3.1, "centre_eV": -1.82, "lower_mark_eV": -5.9, "upper_mark_eV": -0.3}, "Sb 5s": {"electrons_per_atom": 1.5, "centre_eV": -9.55, "lower_mark_eV": -10.8, "upper_mark_eV": -6.4}, "Sb 5p": {"electrons_per_atom": 3.6, "centre_eV": -2.92, "lower_mark_eV": -5.0, "upper_mark_eV": -1.1}}, "states_at_the_fermi_level_per_eV_per_atom": 0.63, "mean_states_per_eV_per_atom_in_ranges_from_the_fermi_level": {"−1.5 to 0 eV": 0.75, "−0.3 to 0 eV": 0.61, "0 to 0.3 eV": 0.42, "0 to 1.5 eV": 0.44}, "shares_at_the_fermi_level_percent": {"Zr 4d": 82, "Sb 5p": 13, "Sb 5s": 1, "the rest": 4}, "states_at_the_fermi_level_per_eV_per_atom_of_its_element": {"Zr 4d": 1.02, "Sb 5s": 0.01, "Sb 5p": 0.17}}, "ground_state": {"method": "r²SCAN", "program": "our DFT code", "energy_above_hull_meV_per_atom": 0, "magnetic_order": "ferromagnetic", "kind_of_order_is_decided_in_this_method": false}, "notes_on_the_results": {"notes": ["Within 1.5 eV of the Fermi level the density of states, per eV and atom and averaged over about 0.1 eV, is highest (0.92) at −0.55 eV. Within 1.5 eV of the Fermi level it is lowest (0.17) at +0.55 eV.", "The remaining notes are on the crystal's structure and ground state.", "The magnetic order is undecided, since the lowest states are too close to rank with confidence. DFT often gives a metal weak moments that the real one lacks, so this one's may not be real."]}, "run_times": {"this_property": ["Our DFT code, r²SCAN single point with density of states (12 atoms, 300 k-points, 1,620-point k-mesh for the density of states, spin-polarised): 89 s on 16 vCPUs (AMD EPYC)."]}}